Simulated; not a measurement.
{"formula": "ZrTiSe3", "space_group": "C2/m", "property": "plasma frequency and Fermi velocity", "method": {"name": "r²SCAN", "program": "The DFT code and BoltzTraP2 26.3.1", "known_error": "In our tests on 28 metals, its plasma frequencies missed the measured ones by 13% in the median and were mostly too high, most of all in the magnets Fe and FeSn, at 1.7 and 2.6 times the measured."}, "notes": ["BoltzTraP2 interpolated the bands from 282 irreducible k-points. The sums over the Fermi surface are at 300 K, without spin–orbit coupling. The plasma frequency is Drude's, unscreened. All electrons are taken to have one mean free path λ, which isn't calculated. Correlations that make electrons heavier are left out.", "These are the figures of the magnetic order that is given, and can change much with that order.", "The remaining notes are on the crystal's structure and ground state.", "Without a U, r²SCAN can turn an insulating sulfide or selenide with moments into a metal, as r²SCAN did GaV₄S₈ in our tests, though most such metals had no gap in HSE06 either.", "r²SCAN can give a metal moments that are too large, or that the real one lacks, and can choose the wrong order."], "structure": {"cell": {"a": 6.501, "b": 11.341, "c": 6.45, "beta": 110}, "sites": [["Zr", "4g", 0, 0.1634, 0], ["Ti", "4h", 0, 0.3326, 0.5], ["Se", "4i", 0.2615, 0, 0.2549], ["Se", "8j", 0.2476, 0.1646, 0.7416]], "relaxed_in": "r²SCAN", "starting_structure": "a calculated one from the Alexandria database"}, "values": {"plasma_frequency_eV": 2.38, "rms_fermi_velocity_1e5_m_per_s": 3.35, "resistivity_times_mean_free_path_1e-16_ohm_m2": 31.0, "lowest_plasma_frequency_eV": 1.49, "highest_plasma_frequency_eV": 3.31, "resistivity_times_mean_free_path_along_best_axis_1e-16_ohm_m2": 17.0, "resistivity_times_mean_free_path_along_worst_axis_1e-16_ohm_m2": 64.1}, "ground_state": {"method": "r²SCAN", "program": "dft", "energy_above_hull_meV_per_atom": 70, "magnetic_order": "antiferromagnetic"}, "notes_on_the_results": {"notes": ["The plasma frequency is 3.31 eV at 5° from [101], 1.95 at 5° from [10−1] and 1.49 along b, with a root mean square of 2.38. On their own k-mesh, these sums have 0.43 states per eV and atom at the Fermi level.", "The resistivity times λ is 17.0 × 10⁻¹⁶ Ω m² at 4° from [101], 44.8 at 4° from [10−1] and 64.1 along b, with a harmonic mean of 31.0."]}, "run_times": {"this_property": ["r²SCAN single point with band energies, 3 runs (10 atoms, 480 k-points, spin-polarised): from 82 s (bands at 100 k-points) to 2.6 min (bands at 320 k-points) on 16 vCPUs (Intel Xeon), summing to 5.9 min.", "BoltzTraP2, band interpolation and Boltzmann transport, 2 runs (10 atoms, 8 bands): 4 s (100 irreducible k-points) and 5 s (282 irreducible k-points) on 4 vCPUs (AMD EPYC).", "Together these used 95 vCPU-minutes."]}}